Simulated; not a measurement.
{"formula": "LaRhPtP", "space_group": "P4/nmm", "property": "plasma frequency and Fermi velocity", "method": {"name": "r²SCAN", "program": "The DFT code and BoltzTraP2 26.3.1", "known_error": "In our tests on 28 metals, its plasma frequencies missed the measured ones by 13% in the median and were mostly too high, most of all in the magnets Fe and FeSn, at 1.7 and 2.6 times the measured."}, "notes": ["BoltzTraP2 interpolated the bands from 135 irreducible k-points. The sums over the Fermi surface are at 300 K, without spin–orbit coupling. The plasma frequency is Drude's, unscreened. All electrons are taken to have one mean free path λ, which isn't calculated. Correlations that make electrons heavier are left out."], "structure": {"origin_choice": 2, "cell": {"a": 4.001, "c": 9.601}, "sites": [["La", "2c", 0.25, 0.25, 0.281], ["Rh", "2a", 0.75, 0.25, 0], ["Pt", "2c", 0.25, 0.25, 0.6103], ["P", "2c", 0.25, 0.25, 0.8648]], "relaxed_in": "r²SCAN", "starting_structure": "a calculated one from the Alexandria database"}, "values": {"plasma_frequency_eV": 3.5, "rms_fermi_velocity_1e5_m_per_s": 4.0, "resistivity_times_mean_free_path_1e-16_ohm_m2": 19.7, "lowest_plasma_frequency_eV": 3.48, "highest_plasma_frequency_eV": 3.54, "resistivity_times_mean_free_path_along_best_axis_1e-16_ohm_m2": 18.1, "resistivity_times_mean_free_path_along_worst_axis_1e-16_ohm_m2": 24.0}, "ground_state": {"method": "r²SCAN", "program": "dft", "energy_above_hull_meV_per_atom": 107, "magnetic_order": "none"}, "notes_on_the_results": {"notes": ["The plasma frequency is 3.48 eV in the ab plane and 3.54 along c, with a root mean square of 3.50. On their own k-mesh, these sums have 0.56 states per eV and atom at the Fermi level.", "The resistivity times λ is 18.1 × 10⁻¹⁶ Ω m² in the ab plane and 24.0 along c, with a harmonic mean of 19.7."]}, "run_times": {"this_property": ["r²SCAN single point with band energies, 2 runs (8 atoms, 294 k-points): 19 s (bands at 60 k-points) and 23 s (bands at 135 k-points) on 4 vCPUs (Intel Xeon).", "r²SCAN single point with band energies (8 atoms, 294 k-points, bands at 320 k-points): 6 s on 16 vCPUs (AMD EPYC).", "BoltzTraP2, band interpolation and Boltzmann transport, 2 runs (8 atoms, 7 bands): 4 s (60 irreducible k-points) and 5 s (135 irreducible k-points) on 4 vCPUs (Intel Xeon).", "Together these used 5.0 vCPU-minutes."]}}